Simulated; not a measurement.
{"formula": "CaZn2", "space_group": "Imma", "property": "the elastic constants, and the bulk, shear and Young's moduli", "method": {"name": "small strains, starting from the crystal as relaxed in SCAN", "program": "VASP 6.6.1", "run_in": "SCAN", "as_run": ["VASP strained the relaxed crystal, in SCAN."], "in_general": "The cell is strained slightly along each independent direction, its atoms are relaxed, and the elastic constants are read from the stresses, in the ground state's own method and magnetic order. The moduli are Hill's means for a dense polycrystal at 0 K. They say how a perfect crystal gives at first, and nothing of when it yields or breaks. Our DFT code, VASP or ABINIT gives the forces and stresses, and our own scripts fit the constants to them. Outside our DFT code they also relax the atoms, and they correct VASP's stress for its cutoff."}, "notes": ["VASP strained the relaxed crystal, in SCAN."], "structure": {"cell": {"a": 4.508, "b": 7.291, "c": 7.375}, "sites": [["Ca", "4e", 0, 0.25, 0.0516], ["Zn", "8h", 0, 0.0649, 0.6636]], "relaxed_in": "SCAN", "starting_structure": "a calculated one from the Materials Project"}, "values": {"bulk_modulus_in_GPa": 52, "shear_modulus_in_GPa": 29, "Young's_modulus_in_GPa": 73}, "notes_on_the_results": {"notes": ["Elastic constants in GPa (atoms relaxed under strains of about 2%, x along a and y in the plane of a and b): C₁₁ = 121, C₁₂ = 14.7, C₁₃ = 39.7, C₂₂ = 98.0, C₂₃ = 33.5, C₃₃ = 78.6, C₄₄ = 27.0, C₅₅ = 37.2, C₆₆ = 18.4.", "A polycrystal, by Hill's mean: bulk modulus 52.3 GPa, shear modulus 28.8 GPa, Young's modulus 73.0 GPa, Poisson's ratio 0.27."]}, "run_times": {"this_calculation": ["The learned potential PET-OMat, finite-difference Hessian to precondition DFT's relaxation, 6 runs (6 atoms): 10 to 11 s each on 4 vCPUs (AMD EPYC), summing to 63 s.", "VASP, SCAN relaxation in a fixed cell for the elastic constants, 6 runs (6 atoms, 15×15×15 k-mesh): from 46 min (5 steps) to 67 min (6 steps) on 32 vCPUs, summing to 6.2 h.", "Together these used 198 vCPU-hours."]}}